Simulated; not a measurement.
{"formula": "CuInW2O8", "space_group": "C2/c", "property": "point defect", "of": {"defect": "In on W's site"}, "method": {"name": "HSE06 supercell at one k-point, with the atoms held where r²SCAN left them after a search in PBEsol, and corrected for its size", "program": "VASP 6.6.1, with our DFT code for the band gap and the permittivities, and pydefect 0.10.1 for the correction"}, "notes": ["Charges from −1 to −3 were calculated, in a supercell of 96 atoms whose images lie 9.9 Å apart. There, at one mean-value k-point, away from Γ, VASP relaxed nine defect structures with PBEsol, and then, with r²SCAN, the best at each charge that the defect held. A relaxation stops, often at its first step in the second functional, once it is predicted to gain under 4 meV more in the first or 8 meV in the second, and that gain is counted. One that runs out of steps may have up to 50 meV left. The size correction (after Kumagai and Oba) uses a static permittivity of 14 to 22 by axis.", "VASP then ran HSE06 on four of the defect's structures and on the perfect cell, with the atoms held. Those are the states that were stable in r²SCAN or might become so, and the hybrid hasn't tested any other charge. The valence-band top is the perfect cell's highest level, moved by r²SCAN's step from its k-point to the true top, and the gap of 1.7 eV is HSE06's by our DFT code. These values leave out spin–orbit coupling, which hardly changes the ground state's gap.", "Each charge's spin was chosen at a k-point that splits degenerate levels, and in PBEsol unless another came close there, so a higher one may be the true one. Only the nearest neighbours are listed, so longer bonds may be left out.", "The remaining notes are on the crystal's structure and ground state.", "r²SCAN puts Cu's and Ag's filled d levels too high, so such a compound's gap is typically 0.8 to 1.5 eV too narrow, and can close."], "caution": "Some of these results are doubtful; see the notes after them.", "values": {"host_band_gap_eV": 1.68, "stable_charges": [0, -1, -2, -3], "further_charges_may_be_stable": true, "transition_levels": [{"charges": "0/-1", "above_valence_band_eV": null, "below_conduction_band_eV": null}, {"charges": "-1/-2", "above_valence_band_eV": 0.9, "below_conduction_band_eV": 0.79}, {"charges": "-2/-3", "above_valence_band_eV": 1.47, "below_conduction_band_eV": 0.21}]}, "structure": {"cell": {"a": 9.583, "b": 11.667, "c": 4.97, "beta": 91.46}, "sites": [["Cu", "4e", 0, 0.1554, 0.25], ["In", "4e", 0, 0.6619, 0.25], ["W", "8f", 0.2412, 0.0883, 0.7474], ["O", "8f", 0.1187, 0.1877, 0.5963], ["O", "8f", 0.1292, 0.3178, 0.1024], ["O", "8f", 0.1454, 0.4474, 0.5618], ["O", "8f", 0.1419, 0.0502, 0.0563]], "relaxed_in": "r²SCAN", "starting_structure": "a measured one from the Crystallography Open Database"}, "ground_state": {"method": "r²SCAN", "program": "our DFT code", "energy_above_hull_meV_per_atom": 0, "magnetic_order": "none"}, "notes_on_the_results": {"notes": ["As the Fermi level rises through the gap, the defect's charge goes from 0 to −1, then −2, then −3. (0/−1) isn't settled: at a charge of 0, a further hole may well be held like the one before it, but this method can't show by how much. (−1/−2) lies 0.90 eV above the valence-band top and 0.79 eV below the conduction-band bottom. (−2/−3) lies 1.47 eV above the valence-band top and 0.21 eV below the conduction-band bottom. It isn't known whether the defect can turn positive.", "Counting from the valence-band top, the study from r²SCAN's energies, in the same gap, has (0/−1) not settled; (−1/−2) not settled; (−2/−3) at 1.18 eV. Not all of that study's levels are settled.", "At a charge of −3, it has 6 O at 2.02 to 2.32 Å, where W had 6 O at 1.80 to 2.17 Å. At a charge of −2, with one unpaired electron and 72% of the atoms' spin on one Cu, it has 6 O at 2.04 to 2.31 Å, where W had 6 O at 1.80 to 2.17 Å. At a charge of −1, with two unpaired electrons and 75% of the atoms' spin on two Cu, it has 6 O at 2.05 to 2.32 Å, where W had 6 O at 1.80 to 2.17 Å.", "At a charge of −2, HSE06 leaves a force of 1.4 eV/Å, net of any in the perfect cell, on an atom, so that state might gain up to some tenths of an eV by relaxing.", "That near the conduction-band bottom, and at so high a charge, (−2/−3) may not lie in the gap at all, given the error of the correction for the cell's size."], "on_the_method": {"known_error": "This sort of defect wasn't checked systematically, but donors' levels deeper than 0.1 eV were 0.3 eV from measured ones on average, and anion vacancies' 0.5 eV."}}, "run_times": {"this_property": ["Our DFT code, r²SCAN single point (24 atoms, 36 k-points): 14 s on 4 vCPUs (AMD EPYC).", "Our DFT code, HSE06 single point with band energies (24 atoms, 54 k-points, bands at 4 k-points): 4.3 min on 16 vCPUs (AMD EPYC).", "Our DFT code, r²SCAN single point with band energies (24 atoms, 90 k-points, bands at 4 k-points): 10 s on 16 vCPUs (AMD EPYC).", "Our DFT code, r²SCAN DFPT Γ-point phonons, permittivity and Born charges with their ground state (24 atoms, 80 k-points, further k-points of its own for the field's response): 4.9 min on 16 vCPUs (AMD EPYC).", "pydefect, finite-size charge corrections, 21 runs: 2 to 5 s each on 4 vCPUs, summing to 52 s.", "Its runs, timed or not, include those on the perfect crystal, and the semilocal search for the defect's structures."]}}